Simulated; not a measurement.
{"material": "amorphous B₅₃Si₄₇ oxynitride with 50% N", "nominal_atomic_percent": {"B": 22.19, "N": 29.06, "O": 29.06, "Si": 19.68}, "how_its_cells_were_made": "The learned potential PET-MAD-S 1.6 cooled 6 melts of about 100 atoms (starting temperature 3800 to 4300 K) at 110 to 120 K/ps, with its pressure corrected to DFT's, to 45% of their starting temperature, and then to 300 K in a few ps. VASP, in r²SCAN+rVV10 without spin, then relaxed each glass's atoms and volume at 0 K. Springs kept the hot anions from pairing. So fast a quench leaves more disorder than a real glass has, and the composition may really crystallise or unmix.", "caution": "Some of these results are doubtful; see the notes after them.", "cell": "Number 2 of 6. One cell's values scatter about the glass's.", "atoms_in_the_cell": {"B": 21, "N": 29, "O": 28, "Si": 20}, "structure": {"method": "A learned potential's quench, last relaxed in r²SCAN+rVV10 by our DFT code.", "cubic_cell_side_angstrom": 10.638, "positions_angstrom": {"B": [[1.91, 9.37, 9.31], [6.01, 6.73, 9.09], [8.16, 2.83, 0.19], [0.76, 7.92, 10.38], [2.65, 0.86, 3.44], [4.04, 4.52, 0.84], [4.69, 1.73, 4.56], [9.35, 1.1, 1.7], [4.82, 8.03, 2.48], [4.79, 3.64, 3.09], [2.44, 6.66, 1.28], [3.15, 6.98, 6.42], [5.92, 2.88, 1.04], [1.99, 10.29, 5.23], [9.57, 5.51, 7.33], [9.43, 1.53, 8.82], [4.64, 6.72, 0.53], [3.58, 2.92, 6.78], [8.36, 7.51, 9.03], [9.9, 5.3, 2.77], [9.86, 2.86, 2.18]], "N": [[8.48, 2.43, 9.51], [6.84, 3.53, 0.16], [8.84, 8.89, 9.05], [10.42, 8.49, 0.61], [4.79, 2.14, 6.11], [4.05, 8.42, 3.42], [2.88, 4.05, 6.33], [3.47, 2.28, 8.07], [5.55, 2.69, 3.91], [0.78, 8.51, 8.98], [1.97, 7.12, 10.6], [8.79, 2.4, 1.37], [7.16, 7.21, 9.81], [2.75, 6.52, 5.1], [3.18, 8.91, 8.8], [10.33, 1.58, 2.69], [1.56, 9.04, 4.56], [3.68, 5.87, 1.25], [4.85, 3.65, 1.68], [8.55, 4.54, 7.03], [5.9, 1.39, 9.11], [9.3, 6.74, 8.12], [5.45, 7.63, 1.31], [1.7, 0.94, 4.51], [0.24, 5.17, 6.64], [9.66, 1.67, 7.49], [2.66, 6.4, 7.67], [4.69, 6.73, 9.72], [10.07, 2.84, 5.12]], "O": [[6.25, 6.3, 7.79], [10.21, 8.58, 6.35], [1.43, 4.34, 4.2], [3.83, 4.05, 10.2], [6.53, 9.78, 0.04], [1.64, 4.08, 8.79], [6.18, 4.69, 5.73], [3.97, 4.5, 3.74], [7.98, 8.23, 1.64], [9.94, 10.63, 4.85], [9.06, 10.53, 1.15], [2.21, 2.1, 10.55], [9.69, 6.3, 1.9], [6.01, 1.51, 1.19], [3.98, 0.83, 3.9], [4.12, 0.2, 0.11], [4.0, 8.06, 6.43], [1.74, 10.23, 10.35], [7.49, 2.36, 5.87], [2.54, 10.29, 6.47], [1.89, 7.1, 2.48], [10.34, 4.11, 2.25], [9.78, 8.36, 3.54], [2.41, 0.7, 2.11], [4.92, 10.38, 7.34], [9.74, 5.44, 4.13], [6.23, 3.74, 8.06], [10.08, 0.53, 9.59]], "Si": [[2.83, 4.86, 4.79], [0.02, 1.38, 4.34], [0.03, 4.43, 5.04], [3.65, 9.39, 7.26], [2.64, 0.67, 0.52], [9.0, 2.77, 6.49], [6.89, 4.95, 7.19], [6.85, 2.81, 9.23], [1.76, 4.94, 7.41], [10.47, 9.1, 4.81], [9.54, 7.91, 1.99], [6.84, 8.26, 0.52], [9.6, 9.83, 10.36], [2.77, 3.1, 9.42], [10.08, 8.29, 7.95], [3.09, 7.18, 9.16], [2.56, 7.78, 3.88], [4.86, 1.29, 7.76], [5.69, 0.51, 10.59], [6.17, 3.11, 5.43]]}}, "density": {"method": "The volume that VASP's r²SCAN+rVV10 gave after the learned potential's quench.", "known_error": "It was 4% from the measured density (root mean square) in 45 oxide glasses and dense films.", "g_per_cm3": 2.27}, "thermal_conductivity": {"method": "Calculated by the harmonic theory of Allen and Feldman, in r²SCAN+rVV10 without spin, by our plane-wave PAW DFT code. That relaxed the cell's atoms again at its volume, to 0.003 eV/Å, and found its force constants by perturbation theory, at 500 eV and Γ. They were interpolated to 4×4×4 wavevectors, with the long-ranged forces of the Born charges. A mode's diffusivity sums its couplings to the others by the heat flux, and we gave that sum's delta function a Gaussian's standard deviation of 2 meV, which is four spacings of the lower half of the modes. The modes have Bose–Einstein statistics, and the structure is frozen at every temperature. Anharmonicity, the long free paths of sound waves, any electrons' heat and a film's interfaces are left out.", "known_error": "It usually reads low, and it failed its check on films. For about 55 bulk oxide glasses at room temperature, it gave a median 0.8 of the measured value, and 0.65 to 1.1 for eight in ten. About a quarter of those were measured as diffusivities, which we multiplied by our own heat capacities. For 19 oxide and nitride films the median was 0.8 too, but that range was 0.5 to 1.6, and it predicted the changes between one laboratory's films no better than assuming none. In–Zn and In–Ga–Zn oxides read 0.45 to 0.75, and no oxide of Hf or Zr could be checked. Other temperatures are nearly unchecked, and the cold values can be much lower still, as Si₃N₄'s was at 100 K.", "at_300_k_w_per_m_k": 0.959, "along_x_y_and_z_at_300_k_w_per_m_k": [0.824, 0.953, 1.1], "by_temperature_w_per_m_k": {"100 K": 0.396, "150 K": 0.594, "200 K": 0.746, "250 K": 0.865, "300 K": 0.959, "400 K": 1.09, "500 K": 1.18, "600 K": 1.25}}, "dielectric_response": {"method": "Perturbation theory in r²SCAN+rVV10 by our DFT code, on a shifted 2×2×2 mesh, with the ions' part from the harmonic modes at Γ. One soft mode can dominate that part in a cell.", "known_error": "These weren't themselves checked against measurements. In 356 oxide cells both constants were a median 2% above those of a method in VASP, whose static constant erred by about 25% against measured oxides. That one was 1.6 to 1.8 times too high for five of nine films with much La or Zr, and only 0.4 to 0.6 of the four highest measured constants, those of Nb₂O₅, SrTa₂O₆, LaLuO₃ and a bismuth borate.", "electronic_dielectric_constant": 2.83, "static_dielectric_constant": 4.99, "mean_born_charges_e": {"B": 2.05, "N": -2.04, "O": -1.77, "Si": 3.28}}, "notes_on_the_results": {"caution": ["In this cell, as last relaxed in r²SCAN+rVV10 by our DFT code, boron has only two neighbours within 2 Å at 1 of 21 sites. The learned potential's fast quench often leaves such atoms, which a real glass needn't have. In r²SCAN+rVV10, cells with them typically have a harmonic mode at 1,800 to 2,100 cm⁻¹, which cells without them lack."]}, "run_times": ["r²SCAN+rVV10 relaxation, perturbation theory with a field and Allen–Feldman sums in our DFT code (98 atoms): 341 s on 16 vCPUs (AMD EPYC)."]}